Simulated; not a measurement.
{"formula": "SrBi2O6", "space_group": "P6_3/mcm", "property": "surface energy and band edges", "of": {"face": "(0 0 0 1)", "termination": "half a plane of Sr, with 3 O at 1.57 Å beneath it as cut"}, "method": {"name": "r²SCAN on a slab, with HSE06 for the band edges that are marked so", "program": "dft", "known_error": "In our tests on ten faces, ionisation energies were on average 0.4 eV off in HSE06 and 0.8 in r²SCAN, and up to 1.1 and 1.7 too low (MgO), and seven faces' affinities 0.3 and 0.4 eV off on average, and up to 0.9 and 1.2; the surface energy is untested."}, "notes": ["The cut leaves half of one plane on each side, and a face that ends in a whole plane can have very different values.", "The cut breaks 11.3 Sr–O (2.58 Å) bonds per nm², for the two new faces together.", "The slab is bare and stoichiometric. A learned potential (PET-OMat) chose its cut and starting positions, from which r²SCAN relaxed it, with its middle held. A reconstruction may have been missed.", "The remaining notes are on the crystal's structure and ground state.", "The gap in r²SCAN is typically 20 to 30% too narrow, by our tests."], "caution": "The crystal's structure or ground state is in some doubt; see the notes after the results.", "values": {"surface_energy_J_per_m2": 0.73, "ionisation_energy_eV": 5.49, "electron_affinity_eV": 3.84, "ionisation_energy_hse06_eV": 6.27, "electron_affinity_hse06_eV": 3.67, "gap_at_face_eV": 1.65, "tensile_surface_stress_averaged_over_directions_N_per_m": -1.3, "outer_atoms_move_out_from_slab_middle_A": {"Sr": -0.56}}, "structure": {"cell": {"a": 5.547, "c": 10.947}, "sites": [["Sr", "2a", 0, 0, 0.25], ["Bi", "4d", "1/3", "2/3", 0], ["O", "12k", 0.3694, 0, 0.1068]], "relaxed_in": "r²SCAN", "starting_structure": "a guess, made by putting other elements into another crystal's structure, and relaxing or resizing it with learned potentials", "slab": {"atoms": 72, "thickness_A": 21.9, "surface_cell": {"a": 5.55, "b": 9.61, "gamma": 90.0}}}, "ground_state": {"method": "r²SCAN", "program": "dft", "energy_above_hull_meV_per_atom": 31, "magnetic_order": "none"}, "notes_on_the_results": {"notes": ["The values leave out spin–orbit coupling, which takes the crystal's gap from 1.65 to 1.68 eV, and can move both band edges.", "The remaining notes are on the crystal's structure and ground state.", "Another structure of this formula, a measured one (COD 1544910) in space group P-31m, lies 10 meV per atom below the crystal."]}, "run_times": {"this_property": ["The learned potential PET-OMat, first guess at the structure, which DFT may not use (18 atoms): 6 s on 4 vCPUs (AMD EPYC).", "The learned potential PET-OMat, screening and relaxations of candidate slabs, 3 runs (at most 128 atoms): from 79 s (1 face) to 9.1 min (13 faces) on 16 vCPUs (AMD EPYC), summing to 12 min.", "r²SCAN relaxation in a fixed cell, 6 runs (6 k-points, cell with vacuum): from 22 s (36 atoms, 5 steps) to 49 s (90 atoms, 5 steps) on 16 vCPUs (AMD EPYC), summing to 3.4 min.", "r²SCAN single point, 9 runs: from 14 s (54 atoms, 6 k-points, cell with vacuum) to 2.9 min (90 atoms, 50 k-points, cell with vacuum) on 16 vCPUs (AMD EPYC), summing to 7.7 min.", "r²SCAN single point, 6 runs: from 16 s (18 atoms, 56 k-points) to 53 s (36 atoms, 12 k-points, cell with vacuum) on 4 vCPUs (AMD EPYC), summing to 2.8 min.", "r²SCAN single point with band energies, 3 runs (bands at 18 k-points, cell with vacuum): from 80 s (72 atoms, 12 k-points) to 98 s (90 atoms, 8 k-points) on 16 vCPUs (AMD EPYC), summing to 4.4 min.", "r²SCAN single point with band energies, 2 runs (18 atoms, bands at 1 k-point): 8 s (48 k-points) and 8 s (32 k-points) on 4 vCPUs (AMD EPYC).", "HSE06 single point with band energies (18 atoms, 48 k-points, bands at 1 k-point): 18 s on 16 vCPUs (AMD EPYC).", "HSE06 single point, 3 runs (cell with vacuum): from 68 s (36 atoms, 6 k-points) to 1.9 min (54 atoms, 6 k-points) on 16 vCPUs (AMD EPYC), summing to 4.2 min.", "Together these used 8.7 vCPU-hours.", "These runs were for 4 cuts of its faces together."]}}